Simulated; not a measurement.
{"formula": "Ag2Cr2GeS6", "space_group": "C2/m", "property": "magnetic ordering temperature, exchange couplings and magnons", "method": {"name": "r²SCAN linear response, with a classical Monte Carlo", "program": "The DFT code and UppASD 6.0.2"}, "notes": ["These values belong to the calculated collinear order, which may well not be the real one, and another order would have others.", "The spins are turned slightly, with all the electrons free to relax, and the energy is mapped on E = −Σ J e·e over pairs of unit vectors, so a positive J favours parallel spins.", "The magnons are from linear spin-wave theory without anisotropy.", "The Curie–Weiss temperature is much rougher than an ordering temperature, and can have the wrong sign where couplings compete.", "A coupling's neighbours are the number of such pairs that an atom of its first site has, on average.", "With the same couplings, quantum spins S would have mean-field and Curie–Weiss temperatures (S + 1)/S times as large as these classical ones.", "The remaining notes are on the crystal's structure and ground state.", "r²SCAN can choose the wrong magnetic order, or give one to a crystal that really has none."], "caution": "Some of these results are doubtful; see the notes after them.", "structure": {"cell": {"a": 6.087, "b": 10.418, "c": 7.274, "beta": 98.67}, "sites": [["Ag", "4g", 0, 0.1601, 0], ["Cr", "4h", 0, 0.3409, 0.5], ["Ge", "2c", 0, 0, 0.5], ["S", "4i", 0.3583, 0, 0.6863], ["S", "8j", 0.1359, 0.1687, 0.3215]], "relaxed_in": "r²SCAN", "starting_structure": "a calculated one from the Alexandria database"}, "values": {"neel_temperature_K": 67, "mean_field_temperature_K": 135, "curie_weiss_temperature_K": -111, "model_keeps_the_order": true, "magnon_bandwidth_meV": 37, "fastest_magnon_speed_km_per_s": 13, "slowest_magnon_speed_km_per_s": 3.3, "mean_spins_with_what_they_induce_μB": {"Cr": 2.92}, "chief_couplings": [{"pair": "Cr–Cr", "distance_Å": 3.32, "neighbours": 1, "spins": "opposed", "J_meV": -14.6}, {"pair": "Cr–Cr", "distance_Å": 3.58, "neighbours": 2, "spins": "parallel", "J_meV": 5.8}, {"pair": "Cr–Cr", "distance_Å": 6.03, "neighbours": 4, "spins": "opposed", "J_meV": -2.6}, {"pair": "Cr–Cr", "distance_Å": 6.09, "neighbours": 2, "spins": "parallel", "J_meV": -4.3}, {"pair": "Cr–Cr", "distance_Å": 6.93, "neighbours": 2, "spins": "opposed", "J_meV": -2.7}, {"pair": "Cr–Cr", "distance_Å": 7.27, "neighbours": 2, "spins": "opposed", "J_meV": -0.16}]}, "ground_state": {"method": "r²SCAN", "program": "dft", "energy_above_hull_meV_per_atom": 38, "magnetic_order": "antiferromagnetic"}, "notes_on_the_results": {"notes": ["In this calculation it is an insulator.", "All of one atom's couplings add up to: Cr +34.8 meV. In such a sum each counts as positive where it favours this order. The model fades them out between 7 and 14 Å, and each sum is of the faded ones, though the chief couplings are given whole. In the model, parallel spins lie 32 meV per spin above this order, with the structure held.", "In the model this order is stable against every small turn, so no spiral, canting or other order lies lower.", "In one direction its order has next to no stiffness, since its layers or chains are hardly coupled or since couplings cancel, and a lone layer or chain of such spins never quite orders. So the Monte Carlo's figure is only an estimate: the temperature at which the order spreads across the finite sample that was simulated, or across one of its layers. Whether and where the real crystal orders would depend on its anisotropy and on quantum fluctuations, which are left out.", "The response is on a k-mesh of 45 points, with a smearing of 0.05 eV.", "For Cr, Mn, Fe and Ni, r²SCAN's couplings are usually too strong (judging by Alaei et al., arXiv:2504.15764). Classical spins order too low, which partly hides that in the temperature.", "The remaining notes are on the crystal's structure and ground state.", "Without a U, the gap in r²SCAN of a compound with moments on an open d shell can be several times too narrow."]}, "run_times": {"this_property": ["r²SCAN single point (22 atoms, 36 k-points, spin-polarised, light settings): 11 s on 16 vCPUs (AMD EPYC).", "r²SCAN single point with exchange couplings (22 atoms, 45 k-points, spin-polarised): 5.2 min on 16 vCPUs (Intel Xeon).", "UppASD, classical Heisenberg Monte Carlo temperature scan with the model's ground state and spin waves (4 spins and 194 couplings per cell, supercells of some thousands of spins): 94 s on 2 vCPUs (AMD EPYC).", "Together these used 89 vCPU-minutes."]}}